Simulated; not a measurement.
{"formula": "C12H16NiO2S8", "space_group": "P-1", "property": "band gap", "method": {"name": "HSE06, without phonons or spin–orbit coupling, but for the values that name the coupling", "program": "dft", "known_error": ""}, "notes": ["If this gap lies between the filled and the empty d levels of Ni, HSE06 may overstate it, since in pyrite it sets such levels over 1 eV farther apart than GW does (Zhang and Jiang, 2021, Front. Chem. 9, 747972)."], "values": {"band_gap_eV": 0.96, "gap_type": "direct", "valence_top_at": "Γ", "conduction_bottom_at": "Γ", "least_direct_gap_eV": 0.96, "band_gap_with_spin_orbit_eV": 0.96}, "structure": {"cell": {"a": 7.586, "b": 7.965, "c": 8.769, "alpha": 97.57, "beta": 113.76, "gamma": 99.7}, "sites": [["Ni", "1a", 0, 0, 0], ["H", "2i", 0.2033, 0.206, 0.5185], ["H", "2i", 0.2399, 0.9162, 0.5548], ["H", "2i", 0.253, 0.7587, 0.6816], ["H", "2i", 0.3419, 0.4013, 0.802], ["H", "2i", 0.3659, 0.3973, 0.5258], ["H", "2i", 0.4108, 0.083, 0.2844], ["H", "2i", 0.43, 0.2102, 0.8223], ["H", "2i", 0.4613, 0.3131, 0.3494], ["C", "2i", 0.0959, 0.735, 0.2249], ["C", "2i", 0.1752, 0.6942, 0.1105], ["C", "2i", 0.2799, 0.7931, 0.5749], ["C", "2i", 0.3603, 0.2791, 0.5769], ["C", "2i", 0.4339, 0.3259, 0.7684], ["C", "2i", 0.4949, 0.8038, 0.6102], ["O", "2i", 0.4784, 0.1772, 0.5378], ["S", "2i", 0.0202, 0.0984, 0.7931], ["S", "2i", 0.1079, 0.6228, 0.3868], ["S", "2i", 0.1456, 0.8079, 0.9543], ["S", "2i", 0.313, 0.5358, 0.1198]], "relaxed_in": "r²SCAN+rVV10", "starting_structure": "a measured one from the Crystallography Open Database"}, "ground_state": {"method": "r²SCAN+rVV10", "program": "dft", "energy_above_hull_meV_per_atom": 202, "band_gap_eV": 0.66, "magnetic_order": "none"}, "notes_on_the_results": {"notes": ["Spin–orbit coupling doesn't change the gap in r²SCAN on this structure, and so is taken not to change HSE06's."]}, "run_times": {"this_property": ["HSE06 single point with band energies (39 atoms, 36 k-points, bands at 6 k-points): 24 s on 32 vCPUs (AMD EPYC).", "HSE06 single point (39 atoms, 36 k-points): 22 s on 32 vCPUs (AMD EPYC).", "r²SCAN single point, 2 runs (39 atoms): 5 s (3×3×3 k-mesh) and 14 s (100 k-points) on 16 vCPUs (AMD EPYC).", "r²SCAN single point with band energies, 2 runs (39 atoms, 48 k-points): 20 s (bands at 16 k-points) and 23 s (bands at 189 k-points) on 16 vCPUs (AMD EPYC).", "r²SCAN+SOC single point with band energies (39 atoms, 36 k-points, with a search for the band edges over many further k-points): 27 s on 16 vCPUs (AMD EPYC).", "Together these used 48 vCPU-minutes.", "Of these, the runs added for a study of the band edges with spin–orbit coupling (methods run: r²SCAN, r²SCAN+SOC) used 24 vCPU-minutes.", "A calculation may also rest on runs that weren't added for it."]}}